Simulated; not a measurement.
{"formula": "Ge3N4", "space_group": "P31c", "property": "elastic stiffness", "method": {"name": "r²SCAN, from the stresses under strains of about 1% with the atoms relaxed, at 0 K", "program": "dft", "known_error": "In our tests of r²SCAN on semiconductors and insulators without moments, the bulk modulus was typically 6% from the measured one (167 crystals), and the shear modulus 4%, mostly too high (57)."}, "notes": ["The constants are the independent ones, in Voigt's notation, with x along a and y in the plane of a and b.", "The first three moduli are a polycrystal's, as Hill's means of Reuss's and Voigt's bounds, and they give the sound speeds and the Debye temperature. The hydrostatic bulk modulus is a single crystal's, in the limit of zero pressure. The minimum conductivity is Cahill's estimate of what vibrations alone would carry in the same solid fully disordered, at high temperature, and isn't the crystal's.", "An elastically stable crystal can still have unstable vibrations.", "The remaining notes are on the crystal's structure and ground state.", "The gap in r²SCAN is typically 20 to 30% too narrow, by our tests."], "values": {"bulk_modulus_GPa": 186, "shear_modulus_GPa": 99.3, "young_modulus_GPa": 253, "poisson_ratio": 0.27, "elastically_stable": true, "elastic_constants_GPa": {"C11": 322, "C12": 124, "C13": 108, "C33": 347, "C44": 93.0, "C15": -11.9}, "density_g_per_cm3": 5.24, "hydrostatic_bulk_modulus_GPa": 186, "bulk_modulus_bounds_GPa": [186, 186], "shear_modulus_bounds_GPa": [98.3, 100], "universal_anisotropy_index": 0.1, "bulk_over_shear_modulus": 1.87, "young_moduli_along_x_y_z_GPa": [257, 257, 294], "linear_compressibilities_along_x_y_z_per_TPa": [1.82, 1.82, 1.75], "longitudinal_sound_speed_km_per_s": 7.79, "transverse_sound_speed_km_per_s": 4.35, "mean_sound_speed_km_per_s": 4.85, "debye_temperature_K": 623, "minimum_lattice_thermal_conductivity_W_per_m_K": 1.7}, "measured": ["Measured: bulk modulus 178 GPa (α).", "Measured: density 5.25 g/cm³ (α).", "Measured on Ge3N4 (γ, spinel, Fd-3m): shear modulus 141 GPa (nanoindentation).", "Measured on Ge3N4 (Fd-3m): shear modulus 188 GPa (laser ultrasonics)."], "structure": {"cell": {"a": 8.215, "c": 5.939}, "sites": [["Ge", "6c", 0.0823, 0.5115, 0], ["Ge", "6c", 0.0859, 0.8326, 0.2963], ["N", "2a", 0, 0, 0.2971], ["N", "2b", "1/3", "2/3", 0.9391], ["N", "6c", 0.0032, 0.6835, 0.0427], ["N", "6c", 0.0447, 0.3885, 0.2722]], "relaxed_in": "r²SCAN", "starting_structure": "a calculated one from the Materials Project"}, "ground_state": {"method": "r²SCAN", "program": "dft", "energy_above_hull_meV_per_atom": 0, "magnetic_order": "none"}, "run_times": {"this_property": ["r²SCAN relaxation in a fixed cell for the elastic constants, 5 runs (28 atoms, 80 k-points): from 19 s (2 steps) to 2.1 min (4 steps) on 16 vCPUs (AMD EPYC), summing to 6.7 min."]}}